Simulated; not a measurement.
{"formula": "CaZrTeO6", "space_group": "P312", "property": "refractive index and optical absorption", "method": {"name": "r²SCAN by independent particles, moved to HSE06's gap, without excitons, local fields, phonons or spin–orbit coupling", "program": "dft", "known_error": "In our tests on 54 crystals with direct gaps over 1.2 eV, it missed the refractive index measured below the gap by 3% on average, while Abbe numbers were about a quarter too high, and absorption near the edge was often only half the measured."}, "notes": ["If p, d or f levels of Te form a band edge, spin–orbit coupling mixes them, which can brighten a weak or forbidden transition, though not one that parity forbids, and can shrink the spread between polarisations.", "The remaining notes are on the crystal's structure and ground state.", "The crystal lies 49 meV per atom above another structure of this formula, one from our own calculations in space group Pna2_1.", "The gap in r²SCAN is typically 20 to 30% too narrow, by our tests."], "values": {"refractive_index_at_long_wavelengths": 1.86, "electronic_permittivity": 3.47, "refractive_index_at_589_nm": 1.89, "refractive_index_at_589_nm_by_polarisation": {"across c": 1.93, "along c": 1.81}, "birefringence_at_long_wavelengths": 0.118, "birefringence_at_589_nm": 0.127, "abbe_number": 41, "onset_of_direct_absorption_at_1_per_μm_eV": 5.03, "onset_above_band_gap_eV": 0.47, "onset_of_direct_absorption_at_10_per_μm_eV": 5.66, "direct_absorption_at_589_nm_per_μm": 0, "efficiency_of_an_ideal_solar_cell_0.5_μm_thick_by_direct_absorption_percent": 0.0}, "structure": {"cell": {"a": 5.371, "c": 4.937}, "sites": [["Ca", "1a", 0, 0, 0], ["Zr", "1d", "1/3", "2/3", 0.5], ["Te", "1f", "2/3", "1/3", 0.5], ["O", "6l", 0.3791, 0.024, 0.7173]], "relaxed_in": "r²SCAN", "starting_structure": "a calculated one, made by putting other elements into a structure from the Materials Project or the Crystallography Open Database and relaxing it with the learned potential PET-OMat"}, "ground_state": {"method": "r²SCAN", "program": "dft", "energy_above_hull_meV_per_atom": 49, "magnetic_order": "none"}, "notes_on_the_results": {"notes": ["Every transition is moved up by 1.12 eV, which makes the least direct gap 4.76 eV, as in HSE06. The band gap in HSE06 is 4.56 eV, and without phonons nothing is absorbed between the two.", "The transition across r²SCAN's least direct gap, at Γ, is weak: its Kane energy 2|p|²/m is 0.09 eV, as a mean over polarisations (0.00 across c and 0.26 along c). The first transition at that point whose mean Kane energy is 1 eV or more lies 0.70 eV higher.", "Some polarisation reaches 1 per μm at 4.88 eV, and at 5.15 eV all of them do, a spread of 0.27 eV. By axis, it is first reached at 5.15 eV across c and 4.88 eV along c.", "Up to 12 eV, the mean ε₂, smoothed by 0.1 eV, has peaks of 2.3 at 6.3 eV, 2.4 at 8.1 eV and 7.9 at 10.3 eV.", "The onsets share the error of HSE06's gap. In our tests on crystals other than halides to which it gave 4 to 6 eV, HSE06 missed 14 measured band gaps by 0.4 eV on average, nearly always too narrow, and 28 edges of absorption by as much, either way."]}, "run_times": {"this_property": ["HSE06 single point with band energies (9 atoms, 4×4×4 k-mesh, bands at 1 k-point): 18 s on 16 vCPUs (Intel Xeon).", "r²SCAN single point with independent-particle optics (9 atoms, 150 k-points, 75 bands, k·p interpolation between the k-points): 39 s on 4 vCPUs (AMD EPYC).", "r²SCAN single point with independent-particle optics (9 atoms, 150 k-points, 1 k-point for the optics, 27 empty bands): 14 s on 4 vCPUs (AMD EPYC).", "Together these used 8.3 vCPU-minutes."]}}